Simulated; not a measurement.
{"formula": "KTi3S6", "space_group": "R-3", "property": "relaxed structure and formation energy", "method": {"name": "r²SCAN", "program": "dft", "known_error": "On compounds other than oxides and halides in our tests, it missed measured formation enthalpies by 0.06 eV per atom and volumes by 1.6% on average. Its competing phases and elements may have used any of our builds. Put on one zero, their energies agreed within 0.13 meV per atom in nine of ten, but about one magnetic run in fifty ended in another state."}, "notes": ["A learned potential took the relaxation's first steps, and DFT finished it. No distortion of lower symmetry was looked for, except any that an order of spins or orbitals brings, so the crystal may be unstable against one.", "The hull is built from a list of measured and predicted phases of these elements, in the same method. Most of those were relaxed by a learned potential and then loosely by DFT, which in a few left the potential's cell as it was.", "In our tests the cohesive energies of 22 transition metals missed by 0.4 eV per atom on average, and a compound carries its elements' errors in proportion.", "The states at the Fermi level are averaged over about 0.1 eV.", "A label such as Ti1 counts that element's sites, in the structure's order.", "The formation energy is relative to bcc K, ω-Ti (lower in r²SCAN than its usual form) and orthorhombic S₈."], "values": {"formation_energy_eV_per_atom": -1.623, "energy_above_hull_meV_per_atom": 0, "cohesive_energy_eV_per_atom": 4.89, "band_gap_eV": 0.0, "states_at_fermi_level_per_eV_per_atom": 0.45, "unenhanced_sommerfeld_coefficient_mJ_per_K2_per_mol_of_atoms": 1.06, "density_g_per_cm3": 2.56, "volume_Å3_per_atom": 24.32, "magnetic_order": "none", "dimensions_of_bonding": 3, "is_polar": false, "nearest_neighbours_Å": {"Ti–S": 2.43, "K–S": 3.23}, "neighbours": {"K": "6 S at 3.23 Å", "Ti1": "6 S at 2.44 Å [TiS₆ octahedron]", "Ti2": "6 S (3 at 2.43 and 3 at 2.45 Å) [TiS₆ octahedron]", "S": "3 Ti (1 at 2.43, 1 at 2.44 and 1 at 2.45 Å) and 1 K at 3.23 Å"}, "shortest_distances_of_other_pairs_Å": {"Ti–Ti": 3.43, "K–Ti": 3.98}, "lowest_mixture_of_other_formulas": [{"formula": "KTi4S8", "space_group": "R-3m", "share_of_atoms": 0.65, "formation_energy_eV_per_atom": -1.597, "structure_is_from": "Alexandria"}, {"formula": "KTi2S4", "space_group": "Pmmn", "share_of_atoms": 0.35, "formation_energy_eV_per_atom": -1.649, "structure_is_by_analogy": true}], "energy_above_that_mixture_meV_per_atom": -8}, "structure": {"cell": {"a": 5.948, "c": 23.813}, "sites": [["K", "3a", 0, 0, 0], ["Ti", "3b", 0, 0, 0.5], ["Ti", "6c", 0, 0, 0.1672], ["S", "18f", 0.0006, 0.3331, 0.4404]], "relaxed_in": "r²SCAN", "before_relaxation": {"source": "a guess, made by putting other elements into another crystal's structure, and relaxing or resizing it with learned potentials", "space_group": "R-3", "cell": {"a": 5.958, "c": 23.795}, "sites": [["K", "3a", 0, 0, 0], ["Ti", "3b", 0, 0, 0.5], ["Ti", "6c", 0, 0, 0.1673], ["S", "18f", 0.0003, 0.3327, 0.4404]]}}, "notes_on_the_results": {"notes": ["Through its 6 S, each Ti shares edges with 6 Ti. That count leaves out K.", "Learned potentials relaxed some other structures of this formula and put them higher, and DFT didn't calculate them. The nearest is in space group P-3m1, and is estimated to lie about 105 meV per atom higher.", "The relaxed crystal is itself among the listed phases, one built by analogy with a form of AgTi₃S₆.", "Weak moments appear on a coarse mesh of k-points, but not on the finest."]}, "run_times": {"relaxation_and_ground_state": ["The learned potential PET-MAD, first guess at the structure, which DFT may not use (10 atoms): 13 s on 4 vCPUs (AMD EPYC).", "r²SCAN single point, 2 runs (10 atoms): 11 s (49 k-points, spin-polarised) and 11 s (196 k-points, light settings) on 4 vCPUs (Intel Xeon).", "r²SCAN single point, 11 runs: from 6 s (10 atoms, 196 k-points, spin-polarised, light settings) to 38 s (10 atoms, 256 k-points, spin-polarised, light settings) on 16 vCPUs (Intel Xeon), summing to 3.2 min.", "r²SCAN relaxation (10 atoms, 196 k-points, spin-polarised, 4 steps): 14 s on 16 vCPUs (Intel Xeon).", "r²SCAN single point with band energies (10 atoms, 196 k-points, bands at 236 k-points): 13 s on 16 vCPUs (Intel Xeon).", "Together these used 61 vCPU-minutes."]}}